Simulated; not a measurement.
{"formula": "SrPd(PO4)2", "space_group": "P-3", "property": "orbital make-up of the electronic states", "method": {"name": "r²SCAN, with Löwdin's projections of the states", "program": "our DFT code", "known_error": "In our tests on 61 crystals, our DFT code and VASP agreed within 0.05 eV on a centre and 1 point on a share nine times in ten, but another choice of orbitals often changes a share by 10 to 60% of itself, and typically moves a centre by 0.1 eV, or by 0.3 for an early metal's d and 0.7 for a metal's p."}, "notes": ["Our DFT code projects the states on free atoms' orbitals, made orthogonal by Löwdin's method, and our own script averages over energy, so counts and shares are approximate.", "A shell's centre is the mean energy of the middle 80% of its filled states, over all its element's atoms, and its marks are the means around their 10% and 90% points. Its count includes its share of the bonds, so a formally empty shell has one too.", "What a shell has below the lowest energy that is counted, as in the 2s bands of N, O and F, is left out, so its count can be short.", "Energies are from the valence-band top, and states are counted down to −12 eV. A shell may have gaps between its marks, so its centre is a mean and needn't be a level. Weight in a distant band can pull a mark far out, and the centre too.", "The shares of the highest filled and the lowest empty state are means over any states that are degenerate with them. Those within 0.3 eV can differ, since a flatter band nearby can outweigh that state.", "The rest of the states lies in shells that aren't named, such as most elements' outer s, or in no orbital, as between the atoms. Most metals' empty p shells aren't projected on, so their neighbours' counts and shares take in part of that weight.", "The empty d shell of Sr is projected on for the shares, and not for the counts.", "The d shell of Sr is wide enough to take in part of the neighbours' states, so its weight in the filled states can be too high.", "The remaining notes are on the crystal's structure and ground state.", "In our tests on compounds of Rh, Ir, Pd, Pt or Au with oxygen or a halogen, the gap in r²SCAN was typically 30 to 50% narrower than HSE06's, which may itself be too wide."], "caution": "The crystal's structure or ground state is in some doubt; see the notes after the results.", "structure": {"cell": {"a": 4.743, "c": 7.427}, "sites": [["Sr", "1a", 0, 0, 0], ["Pd", "1b", 0, 0, 0.5], ["P", "2d", "1/3", "2/3", 0.2698], ["O", "2d", "1/3", "2/3", 0.066], ["O", "6g", 0.037, 0.3401, 0.3311]], "relaxed_in": "r²SCAN", "starting_structure": "a calculated one from the Alexandria database"}, "values": {"filled_shells": {"Pd 4d": {"electrons_per_atom": 7.8, "centre_eV": -3.57, "lower_mark_eV": -7.2, "upper_mark_eV": -0.6}, "P 3p": {"electrons_per_atom": 1.1, "centre_eV": -5.0, "lower_mark_eV": -7.1, "upper_mark_eV": -2.2}, "O 2p": {"electrons_per_atom": 5.0, "centre_eV": -2.88, "lower_mark_eV": -6.7, "upper_mark_eV": -0.5}}, "shares_within_0.3_eV_of_the_valence_band_top_percent": {"O 2p": 81, "Pd 4d": 16, "Sr 4d": 1, "the rest": 2}, "shares_within_0.3_eV_of_the_conduction_band_bottom_percent": {"O 2p": 45, "Pd 4d": 44, "P 3p": 2, "the rest": 9}, "shares_of_the_highest_filled_state_percent": {"O 2p": 83, "Pd 4d": 15, "the rest": 2}, "shares_of_the_lowest_empty_state_percent": {"Pd 4d": 44, "O 2p": 43, "P 3p": 2, "Sr 4d": 1, "the rest": 10}}, "ground_state": {"method": "r²SCAN", "program": "our DFT code", "energy_above_hull_meV_per_atom": 20, "magnetic_order": "none"}, "notes_on_the_results": {"notes": ["The remaining notes are on the crystal's structure and ground state.", "Another structure of this formula, one built by analogy with a form of SrSnP₂O₈, in space group C2/c, lies 16 meV per atom below the crystal."]}, "run_times": {"this_property": ["Our DFT code, r²SCAN single point with density of states, 2 runs (12 atoms, 144 k-points, 1,568-point k-mesh for the density of states): 13 to 14 s each on 16 vCPUs (AMD EPYC).", "Of these, the runs added for the analysis of the shells (methods run: r²SCAN) used 3.7 vCPU-minutes.", "Of these, the runs added for the analysis of the band edges (methods run: r²SCAN) used 3.5 vCPU-minutes.", "A calculation may also rest on runs that weren't added for it."]}}